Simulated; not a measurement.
{"formula": "Tl2InPaS5", "space_group": "Cmc2_1", "property": "Bader charges", "method": {"name": "r²SCAN+rVV10, with Bader's analysis of the density", "program": "our DFT code", "known_error": "In our tests on over 100 crystals, our DFT code's and VASP's mean charges of an element differed by 0.01 e in the median, and by about 0.3 e at most, in perchlorates, where our DFT code's match a calculation with all the electrons."}, "notes": ["Sites are numbered by element in the order of the structure's list, and are given only where an element's atoms differ by 0.05 e or more.", "A Bader charge is not an oxidation state: in a salt it's usually smaller, and in an alloy it also counts how the atoms share the space.", "Our own script averages the atoms' charges, and gives any maximum of the density on a bond between two like atoms of a non-metal or metalloid to those atoms.", "The values leave out spin–orbit coupling.", "The remaining notes are on the crystal's structure and ground state.", "Few compounds of Pa have been made, so a missing competing phase is likelier than usual.", "Without spin–orbit coupling, a narrow gap in r²SCAN+rVV10 of a compound of Sb, Te, Hg or Tl can be too wide as well as too narrow.", "With spin–orbit coupling a gap in r²SCAN+rVV10 is usually too narrow, so it needn't be nearer the real one than the gap without."], "caution": "The crystal's structure or ground state is in some doubt; see the notes after the results.", "values": {"mean_charges_e": {"Tl": 0.62, "In": 1.34, "Pa": 2.33, "S": -0.98}, "charges_of_unlike_sites_e": {"S1": -0.97, "S2": -0.98, "S3": -1.02, "S4": -1.02, "S5": -0.93}, "mean_basin_volumes_Å3": {"Tl": 29.4, "In": 17.9, "Pa": 19.1, "S": 28.9}}, "structure": {"cell": {"a": 4.014, "b": 17.386, "c": 13.77}, "sites": [["Tl", "4a", 0, 0.1057, 0], ["Tl", "4a", 0, 0.134, 0.4036], ["In", "4a", 0, 0.4968, 0.2441], ["Pa", "4a", 0, 0.2128, 0.6898], ["S", "4a", 0, 0.053, 0.6539], ["S", "4a", 0, 0.286, 0.0665], ["S", "4a", 0, 0.3096, 0.3115], ["S", "4a", 0, 0.3601, 0.6968], ["S", "4a", 0, 0.494, 0.917]], "relaxed_in": "r²SCAN+rVV10", "starting_structure": "a calculated one from the Alexandria database"}, "ground_state": {"method": "r²SCAN+rVV10", "program": "our DFT code", "energy_above_hull_meV_per_atom": 41, "magnetic_order": "none"}, "notes_on_the_results": {"notes": ["The remaining notes are on the crystal's structure and ground state.", "The crystal's relaxation moved far from the starting structure."]}, "run_times": {"this_property": ["Our DFT code, r²SCAN+rVV10 single point with Bader charges (18 atoms, 96 k-points): 38 s on 16 vCPUs (Intel Xeon)."]}}